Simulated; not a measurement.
{"formula": "Cu2CdSiSe4", "space_group": "I-42m", "property": "surface energy and band edges", "of": {"face": "(1 0 2)", "termination": "Se, with Cu2CdSiSe2 at 0.16 Å beneath it as cut"}, "method": {"name": "r²SCAN on a slab, with HSE06 for the band edges that are marked so", "program": "dft", "known_error": "In our tests on ten faces, ionisation energies were on average 0.4 eV off in HSE06 and 0.8 in r²SCAN, and up to 1.1 and 1.7 too low (MgO), and seven faces' affinities 0.3 and 0.4 eV off on average, and up to 0.9 and 1.2; the surface energy is untested."}, "notes": ["The cut breaks 4.4 Cu–Se (2.41 Å), 2.2 Cd–Se (2.66 Å) and 2.2 Si–Se (2.30 Å) bonds per nm², for the two new faces together.", "The slab is bare and stoichiometric. A learned potential (PET-OMat) chose its cut and starting positions, from which r²SCAN relaxed it, with its middle held. A reconstruction may have been missed.", "The remaining notes are on the crystal's structure and ground state.", "r²SCAN puts Cu's and Ag's filled d levels too high, so such a compound's gap is typically 0.6 to 1.1 eV too narrow, and can close."], "values": {"surface_energy_J_per_m2": 0.44, "ionisation_energy_eV": 5.23, "electron_affinity_eV": 4.49, "ionisation_energy_hse06_eV": 5.84, "electron_affinity_hse06_eV": 4.31, "gap_at_face_eV": 0.75, "tensile_surface_stress_averaged_over_directions_N_per_m": 0.5, "outer_atoms_move_out_from_slab_middle_A": {"Se": -0.05}}, "structure": {"cell": {"a": 5.733, "c": 10.897}, "sites": [["Cu", "4d", 0, 0.5, 0.25], ["Cd", "2a", 0, 0, 0], ["Si", "2b", 0, 0, 0.5], ["Se", "8i", 0.2229, 0.2229, 0.3687]], "relaxed_in": "r²SCAN", "starting_structure": "a calculated one from the Alexandria database", "slab": {"atoms": 72, "thickness_A": 17.8, "surface_cell": {"a": 5.73, "b": 15.82, "gamma": 90.0}}}, "ground_state": {"method": "r²SCAN", "program": "dft", "energy_above_hull_meV_per_atom": 0, "magnetic_order": "none"}, "run_times": {"this_property": ["The learned potential PET-OMat, first guess at the structure, which DFT may not use (8 atoms): 12 s on 4 vCPUs (AMD EPYC).", "The learned potential PET-OMat, screening and relaxations of candidate slabs, 3 runs (at most 128 atoms): from 88 s (1 face) to 5.0 min (13 faces) on 16 vCPUs (AMD EPYC), summing to 8.0 min.", "r²SCAN relaxation in a fixed cell, 6 runs (cell with vacuum): from 19 s (24 atoms, 16 k-points, 5 steps) to 93 s (48 atoms, 12 k-points, 6 steps) on 16 vCPUs (AMD EPYC), summing to 5.7 min.", "r²SCAN single point, 5 runs: from 21 s (24 atoms, 9 k-points, cell with vacuum) to 42 s (24 atoms, 25 k-points, cell with vacuum) on 4 vCPUs (AMD EPYC), summing to 2.3 min.", "r²SCAN single point, 12 runs: from 13 s (32 atoms, 6 k-points, cell with vacuum) to 6.1 min (96 atoms, 30 k-points, cell with vacuum) on 16 vCPUs (AMD EPYC), summing to 16 min.", "r²SCAN single point with band energies, 3 runs (cell with vacuum): from 52 s (32 atoms, 25 k-points, bands at 28 k-points) to 3.4 min (72 atoms, 10 k-points, bands at 18 k-points) on 16 vCPUs (AMD EPYC), summing to 5.7 min.", "r²SCAN single point with band energies, 2 runs (8 atoms, bands at 1 k-point): 7 s (75 k-points) and 9 s (5×5×5 k-mesh) on 4 vCPUs (AMD EPYC).", "HSE06 single point with band energies (8 atoms, 75 k-points, bands at 1 k-point): 13 s on 16 vCPUs (AMD EPYC).", "HSE06 single point, 3 runs (cell with vacuum): from 52 s (24 atoms, 9 k-points) to 6.5 min (48 atoms, 6 k-points) on 16 vCPUs (AMD EPYC), summing to 9.2 min.", "Together these used 12 vCPU-hours.", "These runs were for 4 cuts of its faces together."]}}